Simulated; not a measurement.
{"formula": "Na2Mn2Br7", "space_group": "C2/m", "property": "magnetic ground state among collinear orders", "method": {"name": "r²SCAN+U+rVV10 (U = 1.7 eV on Mn)", "program": "dft", "known_error": "On oxides and halides with a U in our tests, it told rightly whether a magnet has a net moment or is an antiferromagnet in 158 of 184, missed measured ordered moments by 0.3 μB on average, and gave an order to 10 of 11 that really have none. Its competing phases and elements may have used any of our builds. Put on one zero, their energies agreed within 0.13 meV per atom in nine of ten, but about one magnetic run in fifty ended in another state."}, "notes": ["The moments are spins alone, and a site's is that within a sphere whose radius is about 0.4 of its atom's shortest bond.", "A label such as Br1 counts that element's sites, in the structure's order.", "In our tests on five chlorides and bromides, the gap in r²SCAN with a U was up to 1.5 eV too narrow."], "caution": "Some of these results are doubtful; see the notes after them.", "values": {"magnetic_order": "ferromagnetic", "kind_of_order_is_decided_in_this_method": false, "net_moment_μB_per_formula_unit": 9.0, "magnetisation_T": 0.3, "site_moments_μB": {"Mn": 4.24, "Br1": -0.11}, "list_of_orders": [{"order": "parallel spins", "energy_meV_per_magnetic_atom": 0}, {"order": "spins opposed in all of the Mn–Mn pairs at 3.85 Å, none at 5.11 Å, half at 6.41 Å and all at 6.56 Å", "energy_meV_per_magnetic_atom": 0.0}, {"order": "spins opposed in all of the Mn–Mn pairs at 3.85 Å, none at 5.11 Å, half at 6.41 Å and none at 6.56 Å", "energy_meV_per_magnetic_atom": 0.1}, {"order": "spins opposed in none of the Mn–Mn pairs at 3.85 Å, none at 5.11 Å, all at 6.41 Å and all at 6.56 Å", "energy_meV_per_magnetic_atom": 0.2}, {"order": "spins opposed in all of the Mn–Mn pairs at 3.85 Å, all at 5.11 Å, none at 6.41 Å and all at 6.56 Å", "energy_meV_per_magnetic_atom": 172}]}, "structure": {"cell": {"a": 8.273, "b": 12.295, "c": 6.912, "beta": 94.65}, "sites": [["Na", "4g", 0, 0.3007, 0], ["Mn", "4i", 0.2831, 0, 0.3767], ["Br", "2c", 0, 0, 0.5], ["Br", "4i", 0.4172, 0, 0.7338], ["Br", "8j", 0.2392, 0.1854, 0.2463]], "relaxed_in": "r²SCAN+U+rVV10 (U = 1.7 eV on Mn)", "starting_structure": "a calculated one from the Alexandria database"}, "ground_state": {"method": "r²SCAN+U+rVV10", "program": "dft", "energy_above_hull_meV_per_atom": 115}, "notes_on_the_results": {"notes": ["By their coarse meshes of k-points, the list's energies can be several meV off.", "The magnetic order is undecided, since the lowest states are too close to rank with confidence. One of them has opposed spins and no net moment, and the values are for another. The pairs that Br bridges at over 140° are Mn–Br–Mn at 5.11 Å (180°).", "This is the lowest state found from 13 collinear starts. The list's distances and energies, per Mn, are from rougher runs with fewer k-points, on the structure relaxed from parallel spins. With the full k-points, and relaxed only where that promised a gain, the best other state lies 0.1 meV per Mn higher. The gap depends on the order: in r²SCAN+U+rVV10 and on the same k-points, another state, with opposed spins and no net moment, has a gap that is 0.24 eV wider. The list leaves out further states, from +1.5 up. In the list, the state at +172 is a metal.", "The electrons with a U may settle in several states, and this is the lowest that a search found in this cell."]}}